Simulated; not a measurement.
{"formula": "Mn3WO6", "space_group": "R-3", "property": "refractive index and optical absorption", "method": {"name": "r²SCAN+U by independent particles, moved to HSE06's gap, without excitons, local fields, phonons or spin–orbit coupling", "program": "dft", "known_error": "We have no test on magnets, and in our tests on 54 other crystals with direct gaps over 1.2 eV, it missed the refractive index measured below the gap by 3% on average."}, "notes": ["In a magnet one shift for all transitions is crude, and those within an ion's own shell, which colour many such crystals, are missing. Its magnetic order, with its orbitals, has less symmetry than the given structure, and so adds to any difference between polarisations. Domains, or warmth, would average that part out. If p, d or f levels of W form a band edge, spin–orbit coupling mixes them, which can brighten a weak or forbidden transition, though not one that parity forbids, and can shrink the spread between polarisations.", "Spin–orbit coupling, which is left out, narrows the band gap by an estimated 0.07 eV, and may move the onsets by as much.", "The onsets share the error of HSE06's gap. In our tests on 44 magnetic insulators of 3d metals, HSE06 missed the measured gap, mostly an edge of absorption, by 0.7 eV on average, and was usually too wide.", "The remaining notes are on the crystal's structure and ground state.", "In our tests on oxides of divalent Mn or Ni, the gap in r²SCAN with a U was mostly too narrow, by up to 1.8 eV.", "r²SCAN+U can choose the wrong magnetic order, or give one to a crystal that really has none."], "caution": "Some of these results are doubtful; see the notes after them.", "structure": {"cell": {"a": 8.89, "c": 10.474}, "sites": [["Mn", "18f", 0.039, 0.2684, 0.2103], ["W", "3a", 0, 0, 0], ["W", "3b", 0, 0, 0.5], ["O", "18f", 0.0195, 0.1817, 0.8893], ["O", "18f", 0.0256, 0.1929, 0.3996]], "relaxed_in": "r²SCAN+U (U = 1.7 eV on Mn and 3 eV on W)", "starting_structure": "a measured one from the Crystallography Open Database"}, "values": {"refractive_index_at_long_wavelengths": 2.21, "electronic_permittivity": 4.9, "refractive_index_at_589_nm": 2.36, "birefringence_at_long_wavelengths": 0.013, "birefringence_at_589_nm": 0.019, "abbe_number": 8.6, "onset_of_direct_absorption_at_1_per_μm_eV": 2.91, "onset_above_band_gap_eV": 0.2, "onset_of_direct_absorption_at_10_per_μm_eV": 3.12, "direct_absorption_at_589_nm_per_μm": 0, "efficiency_of_an_ideal_solar_cell_0.5_μm_thick_by_direct_absorption_percent": 5.3}, "ground_state": {"method": "r²SCAN+U", "program": "dft", "energy_above_hull_meV_per_atom": 14, "magnetic_order": "ferrimagnetic", "kind_of_order_is_decided_in_this_method": false}, "notes_on_the_results": {"notes": ["Every transition is moved up by 0.82 eV, which makes the least direct gap 2.86 eV, as in HSE06. The band gap in HSE06 is 2.70 eV, and without a phonon or the flip of a spin nothing is absorbed between the two.", "The transition across r²SCAN+U's least direct gap, at Γ, is forbidden or nearly so: its Kane energy 2|p|²/m is under 0.01 eV. The first transition at that point whose mean Kane energy is 1 eV or more lies 2.42 eV higher.", "Some polarisation reaches 1 per μm at 2.90 eV, and at 2.98 eV all of them do, a spread of 0.09 eV.", "Up to 10 eV, the mean ε₂, smoothed, has peaks of 4.2 at 3.5 eV, 4.7 at 6.2 eV and 4.0 at 9.3 eV.", "Sunlight (AM1.5G) offers 4.0 mA/cm² above the band gap of 2.70 eV, of which a film 500 nm thick on a mirror, with no reflection at its front, absorbs 2.4 by direct transitions. With only the radiative loss of a perfect absorber with that gap, a film's efficiency would be 5.3%.", "The order of its spins splits polarisations that the given structure makes alike, so the spread of the onsets is unsure, and the birefringence may owe something to that order.", "The remaining notes are on the crystal's structure and ground state.", "The magnetic order is undecided, since the lowest states are too close to rank with confidence.", "The gap depends on the order: in r²SCAN+U and on the same k-points, another state, with opposed spins and no net moment, has a gap that is 0.32 eV wider."]}, "run_times": {"this_property": ["HSE06 single point with band energies (20 atoms, 36 k-points, bands at 5 k-points, spin-polarised): 5.5 min on 16 vCPUs (AMD EPYC).", "r²SCAN+U single point with independent-particle optics, 2 runs (20 atoms, 6×6×6 k-mesh, spin-polarised): 67 s (1 k-point for the optics, 68 empty bands) and 18 min (95 empty bands) on 16 vCPUs (AMD EPYC).", "Together these used 6.7 vCPU-hours."]}}